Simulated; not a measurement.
{"formula": "Co3O4", "space_group": "Fd-3m", "property": "the optical frequencies, with the atoms that move in each", "method": {"name": "lattice dynamics at Γ, starting from the crystal as relaxed in rVV10", "program": "VASP 6.6.1", "run_in": "rVV10", "as_run": ["VASP calculated the vibrations at Γ from displacements in rVV10, for the relaxed crystal, in its magnetic order."], "in_general": "The harmonic frequencies at the zone centre of the primitive cell are calculated in the ground state's own method and magnetic order, for a metal or an insulator. They leave out the longitudinal shift, anharmonicity and the rest of the zone, so they can't show that a crystal is stable. Against 15 or more crystals' measurements, r²SCAN's and HSE06's highest frequency was typically 2 or 3% off, more if soft. Our DFT code gives the force constants, or VASP the forces on displaced atoms, from which our own scripts take them. The scripts impose the crystal's symmetry and the acoustic sum rule, and find the modes."}, "notes": ["VASP calculated the vibrations at Γ from displacements in rVV10, for the relaxed crystal, in its magnetic order."], "values": {"lowest_optical_vibration_at_Γ_in_cm⁻¹": 182, "highest_vibration_at_Γ_without_the_longitudinal_shift_in_cm⁻¹": 621}, "structure": {"origin_choice": 2, "cell": {"a": 8.155}, "sites": [["Co", "8a", 0.125, 0.125, 0.125], ["Co", "16d", 0.5, 0.5, 0.5], ["O", "32e", 0.2626, 0.2626, 0.2626]], "relaxed_in": "rVV10", "starting_structure": "a measured one from the Crystallography Open Database"}, "notes_on_the_results": {"notes": ["Optical vibrations at Γ in cm⁻¹, each with the element that has the largest share of its kinetic energy: 182 (×3, 92% Co), 211 (×3, 88% Co), 221 (×3, 81% Co), 334 (×2, 98% Co), 362 (×3, 93% Co), 416 (×3, 100% O), 444 (100% Co), 445 (×2, 100% O), 479 (×3, 95% O), 483 (×3, 81% O), 504 (×2, 98% O), 521 (×3, 67% O), 563 (×3, 97% O), 588 (×3, 88% O), 621 (100% O), 621 (100% O). In a polar crystal these are the transverse frequencies.", "Each element's frequency in cm⁻¹, if one of its atoms moved in every primitive cell, all in step, with the other atoms held, as a root mean square over sites and directions: Co 308 and O 494. The root mean square of all the frequencies at Γ, with the three acoustic ones as zero, is 425 cm⁻¹."]}, "run_times": {"this_calculation": ["VASP, rVV10 forces in one displaced cell for Γ phonons, 4 runs (14 atoms, 7×7×7 k-mesh, spin-polarised): 9.8 to 15 min each on 16 vCPUs (AMD EPYC), summing to 49 min."]}}